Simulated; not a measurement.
{"formula": "Mg15Sn", "space_group": "P-6m2", "property": "Bader charges", "method": {"name": "r²SCAN, with Bader's analysis of the density", "program": "our DFT code", "known_error": "In our tests on over 100 crystals, our DFT code's and VASP's mean charges of an element differed by 0.01 e in the median, and by about 0.3 e at most, in perchlorates, where our DFT code's match a calculation with all the electrons."}, "notes": ["A Bader charge is not an oxidation state: in a salt it's usually smaller, and in an alloy it also counts how the atoms share the space.", "Our own script averages the atoms' charges, and gives any maximum of the density on a bond between two like atoms of a non-metal or metalloid to those atoms.", "Electrons between the atoms, as in an electride, count as an atom's unless the density has a maximum there.", "The values leave out spin–orbit coupling."], "caution": "Some of these results are doubtful; see the notes after them.", "structure": {"cell": {"a": 6.346, "c": 10.352}, "sites": [["Mg", "1a", 0, 0, 0], ["Mg", "2h", "1/3", "2/3", 0.2483], ["Mg", "3j", 0.5007, 0.4993, 0], ["Mg", "3k", 0.4988, 0.5012, 0.5], ["Mg", "6n", 0.8328, 0.1672, 0.2502], ["Sn", "1b", 0, 0, 0.5]], "relaxed_in": "r²SCAN", "starting_structure": "a calculated one from the Materials Project"}, "values": {"mean_charges_e": {"Mg": null, "Sn": -2.99}, "mean_basin_volumes_Å3": {"Mg": 16.0, "Sn": 53.6}, "electrons_outside_the_atoms_per_formula_unit": null}, "ground_state": {"method": "r²SCAN", "program": "our DFT code", "energy_above_hull_meV_per_atom": 29, "magnetic_order": "none"}, "notes_on_the_results": {"notes": ["The density has maxima away from the nuclei, whose 6.69 electrons per formula unit belong to no atom.", "Some are so faint that a small change of the density could remove them. Mg has +0.65 e with them and about +0.25 without, so its charge is not settled.", "The basins leave out 19% of the cell, where the density is under 0.001 electrons per bohr³ or belongs to no atom."]}, "run_times": {"this_property": ["Our DFT code, r²SCAN single point with Bader charges (16 atoms, 847 k-points): 32 s on 16 vCPUs (AMD EPYC)."]}}